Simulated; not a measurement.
{"material": "Fm-3m Rh₂P(111) on P-3m1 Ni₂In₃(0001)", "family": "joints between two conductors", "design": {"substrate": "Ni2In3", "film": "Rh2P", "fit": 1}, "method": "One abrupt interface between two stoichiometric slabs in vacuum, at 0 K, with the film strained to the substrate. Indices are on the axes of each space group's standard setting. Each crystal was relaxed beforehand in r²SCAN+rVV10 in VASP. The learned potential PET-MAD ranked its faces and endings, and with D3 chose the arrangement, and but for magnetic metals and some other magnets set the film's thinning and inner displacements and each slab's far face, which DFT holds as they are. r²SCAN+rVV10 in our DFT code (PAW, 480 eV, dipole correction) relaxed up to 6 Å on each side of the interface, and the same atoms of each slab alone, for up to three pairs of endings. The values are those of the pair with the highest work of separation less the cost of its two cuts, which is the potential's less what the bare slabs gain in DFT.", "check_against_measurements": {"summary": "The works were compared with published values for 30 pairs. The 6 pairs of solid elements, whose values rest on estimated surface energies, were 0.27 J/m² off (root mean square), but the 24 of a metal on a carbide, nitride or boride, mostly measured as liquid drops and then raised by 28% (the median by which the solid metals' calculated surface energies exceed their liquids' measured surface tensions), were 1.3 J/m² too high on average, and their differences hardly beat predicting none (1.15 against 1.26 J/m²). The work functions of 41 faces, nearly all of elements, were 0.31 eV off, and 0.11 eV too low on average. Works between other compounds, and the distance, are unchecked. About a fifth of the library was added after this comparison: most of its magnets, ordered alloys and semimetals, every crystal of over 24 atoms, and those with Pr, Nd or a noble gas.", "properties": {"work of separation": {"bar": "missed, with an error in a change of 1.18 J/m², against a bar of 0.45 and 1.44 for predicting no change", "least_change_taken_as_resolved": "1.45 J/m²"}, "contact potential": {"bar": "missed, with an error in a change of 0.41 eV, against a bar of 0.30 and 0.82 for predicting no change", "least_change_taken_as_resolved": "0.45 eV"}}}, "warnings": ["Nothing tests how far the two crystals would react in time, or whether this interface could be grown. Other faces, endings or oxygen contents can give very different values."], "substrate": {"formula": "Ni2In3", "space_group": "P-3m1", "lattice_lengths_A": [4.377, 4.377, 5.264], "face": "(0001)", "cells_in_the_ending": 1, "outer_planes_before_relaxing": "In, Ni at 1.1 Å, In at 1.9 Å, Ni at 2.6 Å", "on_the_relaxed_bare_face": "each element's outermost atom lies at a depth of 0.0 Å for In and 1.1 Å for Ni", "bare_work_function_eV": 4.35}, "film": {"formula": "Rh2P", "space_group": "Fm-3m", "lattice_lengths_A": [5.498, 5.498, 5.498], "face": "(111)", "cells_in_the_ending": 1, "outer_planes_before_relaxing": "Rh, P at 0.8 Å, Rh at 1.6 Å", "on_the_relaxed_bare_face": "each element's outermost atom lies at a depth of 0.0 Å for Rh and 0.8 Å for P", "note": "The lattice lengths are the unstrained crystal's, and the bare levels the strained film's.", "bare_work_function_eV": 4.66}, "fit": "4 cells of Rh₂P(111) on 3 of Ni₂In₃(0001), with [1-10] along [1-100], in 49.8 Å² and 93 atoms; the film is strained by −2.5% and −2.5% in the plane and +3.6% along its normal", "values": {"work_of_separation_J_per_m2": 2.04, "shortest_distance_across_A": 2.47, "contact_potential_eV": 0.31}, "standard_errors": {}, "definitions": {"work_of_separation_J_per_m2": "The energy to part the interface into two relaxed slabs, with the film still strained.", "shortest_distance_across_A": "The shortest distance between an atom of the substrate and one of the film.", "contact_potential_eV": "The film's work function less the substrate's, on the bare faces that join."}, "search": ["the learned potential PET-MAD, with D3's dispersion, relaxed 32 placings, and has a work of separation of 2.36 J/m² for this one", "Ni₂In₃ ends, before relaxing and in one cell of its face, in In, Ni at 1.1 Å, In at 1.9 Å, Ni at 2.6 Å", "Rh₂P ends, before relaxing and in one cell of its face, in Rh, P at 0.8 Å, Rh at 1.6 Å"], "other_endings": [], "bonding": "shortest distance across 2.47 Å (Rh–In, the film's atom first); contacts within 1.17 times their covalent radii and 0.7 Å of both atoms' shortest: Rh–In 14.1 per nm² at 2.47–2.88 Å, P–In 2.0 per nm² at 2.74 Å", "structure": {"cell_A": [[0.0, 7.581, 0.0], [-6.566, -3.791, 0.0], [0.0, 0.0, 40.96]], "symbols": "In Ni In Ni In In Ni In Ni In In Ni In Ni In In Ni In Ni In In Ni In Ni In In Ni In Ni In In Ni In Ni In In Ni In Ni In In Ni In Ni In Rh P Rh Rh P Rh Rh P Rh Rh P Rh Rh P Rh Rh P Rh Rh P Rh Rh P Rh Rh P Rh Rh P Rh Rh P Rh Rh P Rh Rh P Rh Rh P Rh Rh P Rh Rh P Rh", "substrate_atoms": 45, "positions_from_the_learned_potential_A": [[-4.37, 2.53, 6.7], [-2.18, 1.26, 7.79], [-4.38, -0.0, 8.5], [-4.38, 2.53, 9.36], [-2.19, 1.26, 10.4], [-4.38, 2.53, 11.95], [-2.19, 1.26, 13.07], [-4.38, -0.0, 13.81], [-4.38, 2.53, 14.56], [-2.19, 1.26, 15.67], [-4.38, 2.51, 17.21], [-2.18, 1.26, 18.31], [-4.37, 0.0, 19.08], [-4.38, 2.47, 19.79], [-2.18, 1.26, 20.96], [-6.56, -1.26, 6.7], [-4.37, 5.05, 7.79], [-6.56, 3.79, 8.5], [-6.57, -1.26, 9.36], [-4.38, 5.05, 10.4], [-0.0, 2.53, 11.95], [-4.38, -2.53, 13.07], [0.0, 0.0, 13.81], [-0.0, 2.53, 14.56], [-4.38, -2.53, 15.67], [-0.01, 2.53, 17.21], [-4.37, 5.05, 18.23], [-6.56, -3.79, 19.08], [-0.04, 2.57, 19.79], [-4.37, -2.52, 20.7], [-2.18, 6.32, 6.7], [-6.56, 1.26, 7.79], [-2.19, 3.79, 8.5], [-2.19, 6.32, 9.36], [-6.57, 1.26, 10.4], [-2.19, 6.32, 11.95], [-6.57, 1.26, 13.07], [-2.19, 3.79, 13.81], [-2.19, 6.32, 14.56], [-6.57, 1.26, 15.67], [-2.17, 6.33, 17.21], [-6.56, 1.26, 18.3], [-2.19, 3.79, 19.08], [-2.13, 6.34, 19.79], [-6.56, 1.26, 20.94], [-5.46, 3.14, 34.26], [-6.56, 1.25, 33.47], [-4.37, 1.25, 32.63], [-6.56, 1.25, 31.03], [-4.37, 1.25, 30.2], [-5.46, 3.15, 29.38], [-4.36, 1.25, 27.77], [-5.47, 3.14, 26.95], [-6.56, 1.25, 26.17], [-5.52, 3.09, 24.51], [-6.56, 1.25, 23.68], [-4.32, 1.3, 22.74], [-5.46, -0.65, 34.26], [-6.56, -2.54, 33.47], [-4.37, 5.04, 32.63], [-6.56, -2.54, 31.03], [-4.37, 5.04, 30.2], [-5.46, -0.65, 29.38], [-4.37, 5.04, 27.76], [-5.46, -0.64, 26.95], [-6.55, -2.53, 26.1], [-5.48, -0.57, 24.51], [-0.03, 1.24, 23.69], [-4.37, 5.04, 23.15], [-2.18, 5.04, 34.26], [-3.28, 3.14, 33.47], [-1.09, 3.14, 32.63], [-3.28, 3.14, 31.03], [-1.09, 3.15, 30.2], [-2.18, 5.04, 29.38], [-1.09, 3.13, 27.77], [-2.18, 5.04, 26.95], [-3.29, 3.15, 26.1], [-2.11, 5.02, 24.51], [-3.25, 3.12, 23.7], [-1.07, 3.09, 22.74], [-2.18, 1.25, 34.26], [-3.28, -0.65, 33.47], [-1.09, 6.93, 32.63], [-3.28, -0.65, 31.03], [-1.09, 6.94, 30.2], [-2.18, 1.25, 29.38], [-1.09, 6.95, 27.77], [-2.18, 1.25, 26.94], [-3.27, -0.65, 26.1], [-2.18, 1.25, 24.51], [-3.27, -0.61, 23.7], [-1.15, -0.62, 22.74]], "relaxed_positions_A": [[-4.37, 2.53, 6.7], [-2.18, 1.26, 7.79], [-4.38, -0.0, 8.5], [-4.38, 2.53, 9.36], [-2.19, 1.26, 10.4], [-4.38, 2.53, 11.95], [-2.19, 1.26, 13.07], [-4.38, 0.0, 13.81], [-4.38, 2.53, 14.56], [-2.19, 1.26, 15.67], [-4.38, 2.52, 17.23], [-2.19, 1.26, 18.31], [-4.37, 0.01, 19.11], [-4.39, 2.49, 19.82], [-2.19, 1.26, 20.96], [-6.56, -1.26, 6.7], [-4.37, 5.05, 7.79], [-6.56, 3.79, 8.5], [-6.57, -1.26, 9.36], [-4.38, 5.05, 10.4], [0.0, 2.53, 11.95], [-4.38, -2.53, 13.07], [0.0, 0.0, 13.81], [0.0, 2.53, 14.56], [-4.38, -2.53, 15.67], [-0.01, 2.54, 17.23], [-4.38, 5.05, 18.27], [-6.58, -3.79, 19.11], [-0.03, 2.56, 19.82], [-4.38, -2.52, 20.76], [-2.18, 6.32, 6.7], [-6.56, 1.26, 7.79], [-2.19, 3.79, 8.5], [-2.19, 6.32, 9.36], [-6.57, 1.26, 10.4], [-2.19, 6.32, 11.95], [-6.57, 1.26, 13.07], [-2.19, 3.79, 13.81], [-2.19, 6.32, 14.56], [-6.57, 1.26, 15.67], [-2.18, 6.32, 17.22], [-6.57, 1.26, 18.3], [-2.19, 3.78, 19.11], [-2.15, 6.33, 19.82], [-6.57, 1.26, 20.94], [-5.46, 3.15, 34.33], [-6.56, 1.25, 33.54], [-4.37, 1.26, 32.7], [-6.56, 1.26, 31.1], [-4.37, 1.26, 30.28], [-5.47, 3.15, 29.45], [-4.35, 1.25, 27.83], [-5.47, 3.15, 27.0], [-6.56, 1.25, 26.25], [-5.54, 3.06, 24.53], [-6.56, 1.25, 23.68], [-4.32, 1.31, 22.74], [-5.46, -0.64, 34.33], [-6.56, -2.54, 33.54], [-4.37, 5.05, 32.7], [-6.56, -2.53, 31.1], [-4.37, 5.05, 30.28], [-5.47, -0.64, 29.45], [-4.37, 5.05, 27.83], [-5.47, -0.64, 27.0], [-6.54, -2.53, 26.14], [-5.51, -0.53, 24.53], [-0.03, 1.24, 23.73], [-4.38, 5.04, 23.23], [-2.18, 5.05, 34.33], [-3.28, 3.15, 33.54], [-1.09, 3.15, 32.7], [-3.28, 3.15, 31.1], [-1.09, 3.15, 30.28], [-2.18, 5.05, 29.45], [-1.11, 3.13, 27.83], [-2.18, 5.04, 27.0], [-3.3, 3.16, 26.14], [-2.08, 5.02, 24.53], [-3.25, 3.13, 23.73], [-1.07, 3.07, 22.74], [-2.18, 1.25, 34.33], [-3.28, -0.64, 33.54], [-1.09, 6.94, 32.7], [-3.28, -0.64, 31.1], [-1.09, 6.94, 30.28], [-2.18, 1.26, 29.45], [-1.1, 6.97, 27.83], [-2.18, 1.26, 26.98], [-3.28, -0.66, 26.14], [-2.19, 1.25, 24.53], [-3.28, -0.6, 23.73], [-1.17, -0.62, 22.75]], "largest_force_eV_per_A": 0.013}, "run_times": ["structure search with the learned potential PET-MAD and D3 (93 atoms): 137 s on 16 vCPUs (AMD EPYC).", "r²SCAN+rVV10 relaxation of a slab in our DFT code, 3 runs (45 to 93 atoms): 40 to 489 s each on 16 vCPUs (AMD EPYC).", "r²SCAN+rVV10 single point of a slab in our DFT code, 3 runs (45 to 93 atoms): 45 to 492 s each on 16 vCPUs (AMD EPYC)."]}